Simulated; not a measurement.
{"formula": "PbSb2Te4", "space_group": "R-3m", "property": "band gap under pressure", "method": {"name": "r²SCAN+rVV10, from cells of slightly less and more volume with the shape and atoms relaxed, at 0 K", "program": "dft", "known_error": "In our tests of r²SCAN on nine mostly stiff crystals without moments, the gap's dE/d ln V was on average 1.0 eV from the measured one and its dE/dP 7 meV per GPa, though a soft crystal's error per GPa can be many times that."}, "notes": ["Its molecules, chains or layers are only weakly bound to one another, so the modulus, and any slope per GPa, is rough.", "The remaining notes are on the crystal's structure and ground state.", "Without spin–orbit coupling, the gap in r²SCAN+rVV10 of a compound of Pb, Bi or Po can be far wider than the real one, as it is in PbTe and Bi₂Te₃.", "With spin–orbit coupling a gap in r²SCAN+rVV10 is usually too narrow, so it needn't be nearer the real one than the gap without."], "caution": "Some of these results are doubtful; see the notes after them.", "structure": {"cell": {"a": 4.363, "c": 42.3}, "sites": [["Pb", "3a", 0, 0, 0], ["Sb", "6c", 0, 0, 0.4265], ["Te", "6c", 0, 0, 0.132], ["Te", "6c", 0, 0, 0.2862]], "relaxed_in": "r²SCAN+rVV10", "starting_structure": "a calculated one from the Materials Project"}, "values": {"gap_slope_with_pressure_meV_per_GPa": -136, "gap_slope_with_log_volume_eV": 4.28, "least_direct_gap_slope_with_log_volume_eV": 4.28, "hydrostatic_bulk_modulus_GPa": 31.6}, "ground_state": {"method": "r²SCAN+rVV10", "program": "dft", "energy_above_hull_meV_per_atom": 7, "band_gap_eV": 0.48, "band_gap_with_spin_orbit_eV": 0.0, "magnetic_order": "none"}, "notes_on_the_results": {"notes": ["With 2% less and more volume (steps of 0.02 in ln V), and the shape and atoms relaxed, the pressure changes by +0.70 and −0.56 GPa, which is a bulk modulus of 31.6 GPa. Each 1% of volume changes a by 0.20% and c by 0.61%.", "The r²SCAN+rVV10 gap changes by −82 meV when squeezed and by +89 meV when stretched, so dE/d ln V is 4.28 eV and dE/dP is −135.7 meV per GPa.", "The gap stays direct, so the least direct gap has nearly the same slope.", "Spin–orbit coupling closes the gap in r²SCAN+rVV10, so these values, which leave it out, may be far off."]}, "run_times": {"this_property": ["r²SCAN+rVV10 relaxation in a fixed cell, 7 runs (7 atoms, 196 k-points): from 7 s (1 step) to 15 s (4 steps) on 16 vCPUs (AMD EPYC), summing to 73 s.", "r²SCAN+rVV10 single point with band energies, 3 runs (7 atoms, 98 k-points, bands at 26 k-points): 12 to 15 s each on 4 vCPUs (AMD EPYC), summing to 42 s.", "Together these used 22 vCPU-minutes."]}}